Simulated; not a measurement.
{"formula": "Zr7Bi2", "space_group": "P-62m", "property": "relaxed structure and formation energy", "method": {"name": "r²SCAN", "program": "dft", "known_error": "On compounds other than oxides and halides in our tests, it missed measured formation enthalpies by 0.06 eV per atom and volumes by 1.6% on average. Its competing phases and elements may have used any of our builds. Put on one zero, their energies agreed within 0.13 meV per atom in nine of ten, but about one magnetic run in fifty ended in another state."}, "notes": ["A learned potential took the relaxation's first steps, and DFT finished it. No distortion of lower symmetry was looked for, except any that an order of spins or orbitals brings, so the crystal may be unstable against one.", "The values with spin–orbit coupling rest on a further run, with no atom moved. All the others leave it out. In our tests on four compounds of Pb, formation energies lay 0.12 eV per atom below measured enthalpies on average without the coupling, and 0.03 below with it.", "The hull is built from a list of measured and predicted phases of these elements, in the same method. Most of those were relaxed by a learned potential and then loosely by DFT, which in a few left the potential's cell as it was.", "In our tests the cohesive energies of 22 transition metals missed by 0.4 eV per atom on average, and a compound carries its elements' errors in proportion.", "Without spin–orbit coupling, which lowers free atoms of Tl, Pb, Bi and Po, the cohesive energy is too high.", "The states at the Fermi level are averaged over about 0.1 eV.", "A label such as Zr1 counts that element's sites, in the structure's order.", "The formation energy is relative to ω-Zr (lower in r²SCAN than its usual form) and rhombohedral Bi.", "Our list of phases has no other structure of this formula, so none was compared."], "values": {"formation_energy_eV_per_atom": -0.22, "energy_above_hull_meV_per_atom": 67, "cohesive_energy_eV_per_atom": 5.15, "band_gap_eV": 0.0, "states_at_fermi_level_per_eV_per_atom": 0.7, "unenhanced_sommerfeld_coefficient_mJ_per_K2_per_mol_of_atoms": 1.64, "density_g_per_cm3": 8.2, "volume_Å3_per_atom": 23.78, "magnetic_order": "none", "formation_energy_with_spin_orbit_eV_per_atom": -0.199, "band_gap_with_spin_orbit_eV": 0.0, "states_at_fermi_level_with_spin_orbit_per_eV_per_atom": 0.72, "dimensions_of_bonding": 3, "is_polar": false, "nearest_neighbours_Å": {"Zr–Zr": 2.78, "Zr–Bi": 3.03}, "neighbours": {"Zr1": "9 Zr (6 at 2.78 and 3 at 3.19 Å)", "Zr2": "4 Bi at 3.11 Å and 7 Zr (1 at 3.19, 2 at 3.39 and 4 at 3.41 Å)", "Zr3": "10 Zr (2 at 2.78, 2 at 3.39 and 6 at 3.41 Å) and 2 Bi at 3.03 Å", "Bi": "9 Zr (3 at 3.03 and 6 at 3.11 Å)"}, "shortest_distances_of_other_pairs_Å": {"Bi–Bi": 3.94}, "lowest_mixture_of_other_formulas": [{"formula": "Zr3Bi", "space_group": "I-4", "share_of_atoms": 0.889, "formation_energy_eV_per_atom": -0.324, "structure_is_from": "the Materials Project"}, {"formula": "Zr", "share_of_atoms": 0.111}], "energy_above_that_mixture_meV_per_atom": 67}, "structure": {"cell": {"a": 7.923, "c": 3.937}, "sites": [["Zr", "1a", 0, 0, 0], ["Zr", "3f", 0.4028, 0, 0], ["Zr", "3g", 0.7515, 0, 0.5], ["Bi", "2d", "1/3", "2/3", 0.5]], "relaxed_in": "r²SCAN", "before_relaxation": {"source": "a calculated one from the Open Quantum Materials Database", "space_group": "P-62m", "cell": {"a": 7.974, "c": 3.887}, "sites": [["Zr", "1a", 0, 0, 0], ["Zr", "3f", 0.3999, 0, 0], ["Zr", "3g", 0.7486, 0, 0.5], ["Bi", "2d", "1/3", "2/3", 0.5]]}}, "notes_on_the_results": {"notes": ["The relaxed crystal is itself among the listed phases, one from OQMD.", "No lower state came from starting with parallel or opposed spins."]}, "run_times": {"relaxation_and_ground_state": ["The learned potential PET-MAD, first guess at the structure, which DFT may not use (9 atoms): 12 s on 4 vCPUs (AMD EPYC).", "r²SCAN single point, 12 runs (9 atoms): from 14 s (225 k-points, light settings) to 39 s (225 k-points, spin-polarised, light settings) on 4 vCPUs (AMD EPYC), summing to 4.6 min.", "r²SCAN single point (18 atoms, 162 k-points, spin-polarised, light settings): 25 s on 16 vCPUs (AMD EPYC).", "r²SCAN relaxation (9 atoms, 250 k-points, 5 steps): 29 s on 4 vCPUs (AMD EPYC).", "r²SCAN single point with band energies (9 atoms, 250 k-points, bands at 128 k-points): 12 s on 16 vCPUs (AMD EPYC).", "r²SCAN single point with density of states (9 atoms, 128 k-points, 1,024-point k-mesh for the density of states): 24 s on 4 vCPUs (AMD EPYC).", "r²SCAN+SOC single point with density of states (9 atoms, 128 k-points, 1,024-point k-mesh for the density of states): 32 s on 16 vCPUs (AMD EPYC).", "Together these used 41 vCPU-minutes."]}}